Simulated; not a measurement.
{"formula": "TaSe2", "space_group": "P6_3/mmc", "property": "one free layer's structure and bands, and the energy to peel it off the crystal", "of": {"layer": "kind 1 of 2"}, "method": {"name": "r²SCAN+rVV10", "program": "dft", "known_error": "In our tests its exfoliation energies lay within the wide scatter of measurements for three crystals and 35% under the one measurement for a fourth, and of gapless layers only graphene has been compared, whose work function it put 0.3 eV too low."}, "notes": ["Those differ slightly, which adds to the error of any difference between the runs, and can by itself fail a check.", "The layer's values leave out spin–orbit coupling.", "The crystal has layers of more than one kind, which stay unlike when they are free, so the energies and the spacing are their means.", "The shortest contact between the crystal's layers is Se–Se.", "The layer was relaxed with about 14 Å of vacuum between its images, keeping its symmetry, and wasn't tested for distortions or unstable vibrations. Its cell is converged to about 0.3% by its stress, with any steps made between relaxations in fixed cells.", "The space group and the ground state are the bulk crystal's, as are the sizes of the errors in the later notes, though their warnings about the method hold for the layer too.", "The remaining notes are on the crystal's structure and ground state.", "The magnetic orders were compared without spin–orbit coupling, which is strong on Ta, and can change which is lowest.", "r²SCAN+rVV10 can give a metal moments that are too large, or that the real one lacks, and can choose the wrong order."], "structure": {"free_layer": {"layer_group_in_its_standard_setting": "p-3m1", "cell": {"a": 3.491, "b": 3.491, "gamma": 120.0}, "columns": ["element", "x", "y", "height_Å"], "atoms": [["Ta", 0.0, 0.0, 0.0], ["Se", 0.6667, 0.3333, -1.63], ["Se", 0.3333, 0.6667, 1.63]], "relaxed_in": "r²SCAN+rVV10"}, "bulk_crystal": {"cell": {"a": 3.47, "c": 25.371}, "sites": [["Ta", "2a", 0, 0, 0], ["Ta", "2b", 0, 0, 0.25], ["Se", "4f", "1/3", "2/3", 0.0646], ["Se", "4f", "1/3", "2/3", 0.6848]], "relaxed_in": "r²SCAN+rVV10", "starting_structure": "a calculated one from the Materials Project"}}, "values": {"exfoliation_energy_meV_per_Å2": 24.4, "exfoliation_energy_meV_per_atom": 85, "layer_band_gap_eV": 0.0, "layer_states_at_fermi_level_per_eV_per_atom": 0.57, "layer_work_function_eV": 4.78, "layer_magnetic_order": "none", "layer_thickness_between_outermost_nuclei_Å": 3.26, "layer_strain_when_freed_percent": {"least": 0.6, "greatest": 0.7}, "layer_spacing_in_the_crystal_Å": 6.34, "shortest_contact_between_layers_Å": 3.64}, "ground_state": {"method": "r²SCAN+rVV10", "program": "dft", "energy_above_hull_meV_per_atom": 9, "magnetic_order": "antiferromagnetic"}, "notes_on_the_results": {"notes": ["The crystal has moments, but this kind of layer has none when it's free.", "The remaining notes are on the crystal's structure and ground state.", "The crystal lies 9 meV per atom above another structure of this formula, a measured one (COD 2310532) in space group P6_3/mmc too but with its atoms arranged differently."]}, "run_times": {"this_property": ["r²SCAN+rVV10 single point, 9 runs (spin-polarised): from 18 s (12 atoms, 80 k-points, cell with vacuum) to 6.6 min (48 atoms, 240 k-points) on 16 vCPUs, summing to 29 min.", "r²SCAN+rVV10 single point (48 atoms, 240 k-points, spin-polarised): 9.5 min on 32 vCPUs (Intel Xeon).", "r²SCAN+rVV10 single point, 2 runs (cell with vacuum): 12 s (3 atoms, 256 k-points) and 28 s (12 atoms, 27 k-points, spin-polarised) on 4 vCPUs (AMD EPYC).", "r²SCAN+rVV10 relaxation in a fixed cell, 8 runs (12 atoms, 80 k-points, cell with vacuum): from 15 s (4 steps) to 38 s (spin-polarised, 4 steps) on 16 vCPUs (AMD EPYC), summing to 3.4 min.", "r²SCAN+rVV10 single point with band energies (3 atoms, 256 k-points, bands at 168 k-points, cell with vacuum): 26 s on 4 vCPUs (AMD EPYC).", "r²SCAN+rVV10 single point with band energies, 5 runs (12 atoms, spin-polarised, cell with vacuum): from 24 s (20 k-points, bands at 16 k-points) to 80 s (27 k-points, bands at 63 k-points) on 16 vCPUs (AMD EPYC), summing to 4.1 min.", "HSE06 single point with band energies (12 atoms, 10 k-points, bands at 7 k-points, spin-polarised, cell with vacuum): 96 s on 32 vCPUs (AMD EPYC).", "PBEsol+U single point, 3 runs (6 k-points, spin-polarised): from 18 s (12 atoms, cell with vacuum) to 60 s (48 atoms) on 4 vCPUs (AMD EPYC), summing to 2.2 min.", "HSE06 single point (12 atoms, 10 k-points, spin-polarised, cell with vacuum): 5.2 min on 32 vCPUs (Intel Xeon).", "HSE06 single point with band energies (48 atoms, 10 k-points, bands at 3 k-points, spin-polarised): 93 min on 32 vCPUs (AMD EPYC).", "PBEsol+U search for the lowest filling of the orbitals (48 atoms, 6 k-points, spin-polarised, light settings): 17 min on 16 vCPUs (AMD EPYC).", "PBEsol+U single point, 6 runs (48 atoms, 6 k-points, spin-polarised): 38 s to 24 min each on 16 vCPUs (AMD EPYC), summing to 41 min.", "HSE06 single point with band energies, with its SCF unconverged, 2 runs (48 atoms, 10 k-points, bands at 3 k-points, spin-polarised): 12 to 18 min each on 32 vCPUs (AMD EPYC).", "r²SCAN+rVV10+SOC single point with band energies, 2 runs (12 atoms, 20 k-points, cell with vacuum): 7.1 min (bands at 16 k-points) and 17 min (with a search for the band edges over many further k-points) on 16 vCPUs (AMD EPYC).", "Together these used 106 vCPU-hours."]}}